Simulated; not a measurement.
{"step": "CHCHCHC* → CCHCHC* + H*", "face": "Rh(100)", "about": "Part of a network of reactions for the thermal atomic layer deposition of Rh on itself. The slab was cut from the crystal at rev-vdW-DF2's lattice (a = 3.811 Å), and is 7.6 Å thick, with its lowest 60% of atoms held. In rev-vdW-DF2 its surface energy is 14% above that of the lowest face that was tried, (111). In rev-vdW-DF2's tests of this slab with Cl, CO and an adatom, a finer k-mesh than the energies' moved an energy of adsorption by up to 0.01 eV (0.6%), a wider cell (where the site was the same) by 0.007 eV (0.4%), and more held layers by 0.02 eV (1.1%), where the percentages are of those energies' mean size.", "method": "Plane-wave PAW DFT in our DFT code. rev-vdW-DF2 made the structures and vibrations, from starts that learned potentials proposed, and r²SCAN+rVV10, optB88-vdW and RPBE are single points on those structures. optB88-vdW is close kin to rev-vdW-DF2, so their agreement shows little, and RPBE has no dispersion, so it binds large fragments too weakly. A star marks what is adsorbed. Each fragment is alone in its cell on a clean face, where a film that grows is crowded and rough. Energies are electronic, with no zero-point energy unless they say so. The slab is Rh80, with its lowest 48 atoms held, in a cell of 1.16 nm² by 22.5 Å, with a dipole correction. Its k-mesh is 2×2 shifted for structures and 3×3 for energies, which are extrapolated from a Gaussian smearing of 0.2 eV. Each energy had a search for lower electronic states. rev-vdW-DF2's also tested for a magnet, and the other methods have spin only where it found one. Wavenumbers are with the slab held still, so by the reduced mass the stretch of a bond to one of its atoms is too low, by up to about half where that atom is much the lighter. Reactants and products are each at their lowest found, and apart, from runs that aren't among those timed here. Atoms count as bonded within 1.22 times the sum of their covalent radii plus 0.1 Å, and hollows of different stacking aren't told apart.", "search": "The learned potential PET-MAD began 18 scans and 40 guesses with the bonds half made, and refined the lowest, which it also tried at 24 other places. Another learned potential climbed from 32 copies of the lowest tops. DFT tried 3 of the lowest paths, and a lower one may exist. Moves between sites and conformers are taken to be faster than the step. One calculator jumped between all these structures, which is the likely cause of any warning on its trajectory's energy.", "known_errors": ["Against 15 barriers of small molecules on Ru, Rh, Ir and NiAl, derived from measurements (three are those of functionals that match molecular beams, one of them RPBE), the mean absolute error was 0.41 eV (46% of the mean size) in rev-vdW-DF2, 0.50 (55%) in r²SCAN+rVV10, 0.35 (39%) in optB88-vdW and 0.16 (18%) in RPBE. On average rev-vdW-DF2 put the 7 from the gas 0.56 eV (77%) too low, the 5 splittings on the surface 0.29 eV (31%) too low and the 3 recombinations 0.28 eV (22%) too high. In rev-vdW-DF2, 29 differences between them of over 0.2 eV (0.87 on average) were 58% off, and 86% had the right sign. So rev-vdW-DF2 missed our pass mark (0.2 eV and 25%, with differences under 50% off and 85% right in sign). RPBE met it. Trends between faces are barely tested. No measured case had a halogen, a precursor or a large ligand, or was on Mo or a silicide.", "A random 162 steps were searched again on PET-MAD alone, about three times as hard and from another seed. In rev-vdW-DF2 its top was over 0.1 eV lower (about 14% of a typical barrier) in 24, and that much higher in 11. Only 10 of the lower ones were converged saddles that lead to the products, and those were at most 0.5 eV lower.", "As a test of the program alone, VASP made r²SCAN+rVV10 single points on the same structures for 1099 steps of smaller fragments without spin. Its barriers differed from our DFT code's by a mean 0.004 eV (0.6% of their mean size), and by at most 0.03."], "outcome": "The top is a saddle that was converged on DFT's forces, with a negative curvature along its mode. DFT relaxations from its two sides gave the structures before and after it. Those could stop at 0.05 eV/Å, so either may be a shelf and no true minimum.", "top_above_the_reactants_eV": {"rev-vdW-DF2": 0.32, "r²SCAN+rVV10": 0.28, "optB88-vdW": 0.41, "RPBE": 0.38, "range": "0.13 eV, 37% of their mean size (0.13 eV without RPBE)"}, "reaction_energy_eV": {"rev-vdW-DF2": -0.41, "r²SCAN+rVV10": -0.52, "optB88-vdW": -0.32, "RPBE": -0.34, "range": "0.20 eV, 50% of their mean size (0.20 eV without RPBE)", "signs": "agree"}, "rates": {"about": "By transition-state theory, at kT/h over the highest in free energy of the top and the two sides, with no tunnelling, diffusion or count of equivalent paths. Where two fragments meet, a constant is per site, and is to be multiplied by both coverages. The adsorbate's atoms vibrate harmonically on a rigid slab, with imaginary modes and those under 50 cm⁻¹ raised to that, which understates the entropy of what is loosely bound.", "°C": [200, 300, 400], "forward": {"rev-vdW-DF2_zero_point_change_to_the_top_eV": -0.14, "rev-vdW-DF2_prefactor_over_the_top_at_300_°C_per_s": "1.7e+13", "log10_rate_constant_per_s": {"rev-vdW-DF2": [11.2, 11.6, 12.0], "r²SCAN+rVV10": [11.6, 12.0, 12.2], "optB88-vdW": [10.3, 10.8, 11.3], "RPBE": [10.6, 11.1, 11.5], "range": [1.3, 1.2, 0.9], "range_without_RPBE": [1.3, 1.2, 0.9]}}, "backward": {"rev-vdW-DF2_zero_point_change_to_the_top_eV": -0.02, "rev-vdW-DF2_prefactor_over_the_top_at_300_°C_per_s": "9.6e+12", "log10_rate_constant_per_s": {"rev-vdW-DF2": [5.4, 6.7, 7.7], "r²SCAN+rVV10": [4.7, 6.1, 7.2], "optB88-vdW": [5.3, 6.7, 7.7], "RPBE": [5.5, 6.9, 7.8], "range": [0.8, 0.8, 0.6], "range_without_RPBE": [0.7, 0.6, 0.5]}}}, "in_rev-vdW-DF2": {"apart": {"CHCHCHC*": "C to 4 Rh; C to 1 Rh (×2); C to 2 Rh", "CCHCHC*": "C to 4 Rh (×2); C to 1 Rh (×2)", "H*": "H to 2 Rh"}, "along_the_path": {"before": {"eV_against_the_top_on_the_structures_mesh": -0.3, "parting_C6–H7_Å": 1.11, "bonded": "C to 4 Rh; C to 1 Rh (×2); C to 2 Rh"}, "top": {"eV_against_the_top_on_the_structures_mesh": 0.0, "parting_C6–H7_Å": 1.48, "bonded": "C to 4 Rh (×2); C to 1 Rh (×2); H to 1 Rh"}, "after": {"eV_against_the_top_on_the_structures_mesh": -0.73, "parting_C6–H7_Å": 3.02, "bonded": "C to 4 Rh (×2); C to 1 Rh (×2); H to 2 Rh"}}, "at_the_top": {"bonds_to_the_slab_Å": {"C1–Rh(s)": [2.06, 2.1, 2.15, 2.19], "C2–Rh(s)": [2.21], "C4–Rh(s)": [2.25], "C6–Rh(s)": [2.04, 2.08, 2.25, 2.34], "H7–Rh(s)": [1.65]}, "own_bonds_Å": {"C1–C2": 1.45, "C2–H3": 1.09, "C2–C4": 1.43, "C4–H5": 1.09, "C4–C6": 1.45}, "bader_charge_e": -0.68, "bader_charges_e": {"C1": -0.39, "C2": -0.05, "H3": 0.07, "C4": -0.04, "H5": 0.07, "C6": -0.36, "H7": 0.02}, "work_function_eV": {"clean": 5.37, "with_it": 4.87}, "d_band_centre_of_the_bonded_atoms_when_clean_eV": -1.69, "largest_move_of_a_slab_atom_Å": 0.22, "wavenumbers_cm-1": "693i 202 233 259 307 331 374 412 459 486 722 803 876 1023 1092 1137 1286 1323 1795 3044 3058", "structure_Å": "C1 0.00 0.00 1.01; C2 -0.67 -0.66 2.11; H3 -1.27 -0.11 2.85; C4 -0.64 -2.09 2.12; H5 -1.21 -2.65 2.88; C6 0.13 -2.75 1.10; H7 0.94 -3.83 1.72; Rh(s) 1.27 -1.37 0.05; Rh(s) 1.30 1.30 0.08; Rh(s) -1.51 -1.36 0.19; Rh(s) -1.38 1.35 0.05; Rh(s) 1.34 -4.09 0.14; Rh(s) -1.38 -4.05 0.05"}}, "run_times": ["a search for a fragment's poses with the learned potential PET-MAD (87 atoms): 563 s on 16 vCPUs (Intel Xeon).", "a search for a step's saddles with the learned potential PET-MAD (87 atoms): 575 s on 16 vCPUs (AMD EPYC).", "rev-vdW-DF2 search for a saddle and its ends in our DFT code, with the learned potential PET-MAD choosing the steps, 2 runs (87 atoms): 617 to 1,109 s each on 16 vCPUs (AMD EPYC, Intel Xeon).", "rev-vdW-DF2 relaxation of a slab in our DFT code (80 atoms): 67 s on 16 vCPUs (Intel Xeon).", "rev-vdW-DF2 single point on a slab in our DFT code, with a search for lower electronic states, 3 runs (80 to 87 atoms): 26 to 1,287 s each on 16 vCPUs (AMD EPYC, Intel Xeon).", "r²SCAN+rVV10 single point on a slab in our DFT code, with a search for lower electronic states, 2 runs (80 to 87 atoms): 210 to 309 s each on 16 vCPUs (AMD EPYC, Intel Xeon).", "optB88-vdW single point on a slab in our DFT code, with a search for lower electronic states, 2 runs (80 to 87 atoms): 61 to 98 s each on 16 vCPUs (AMD EPYC, Intel Xeon).", "RPBE single point on a slab in our DFT code, with a search for lower electronic states, 2 runs (80 to 87 atoms): 41 to 187 s each on 16 vCPUs (Intel Xeon).", "searches for saddles and their ends with a learned potential, and not DFT (87 atoms): 16 s on one shared H100.", "rev-vdW-DF2 force constants of an adsorbate by finite differences in our DFT code, 2 runs (87 atoms): 544 to 959 s each on 16 vCPUs (Intel Xeon)."]}